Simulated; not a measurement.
{"formula": "Y2Sc3Cu2", "space_group": "C2/m", "property": "Bader charges", "method": {"name": "r²SCAN, with Bader's analysis of the density", "program": "our DFT code", "known_error": "In our tests on over 100 crystals, our DFT code's and VASP's mean charges of an element differed by 0.01 e in the median, and by about 0.3 e at most, in perchlorates, where our DFT code's match a calculation with all the electrons."}, "notes": ["Sites are numbered by element in the order of the structure's list, and are given only where an element's atoms differ by 0.05 e or more.", "A Bader charge is not an oxidation state: in a salt it's usually smaller, and in an alloy it also counts how the atoms share the space.", "Our own script averages the atoms' charges, and gives any maximum of the density on a bond between two like atoms of a non-metal or metalloid to those atoms.", "Electrons between the atoms, as in an electride, count as an atom's unless the density has a maximum there.", "The remaining notes are on the crystal's structure and ground state.", "r²SCAN can give a metal moments that are too large, or that the real one lacks, and can choose the wrong order."], "caution": "The crystal's structure or ground state is in some doubt; see the notes after the results.", "values": {"mean_charges_e": {"Y": 0.97, "Sc": 0.87, "Cu": -2.27}, "charges_of_unlike_sites_e": {"Sc1": 1.1, "Sc2": 0.75}, "mean_basin_volumes_Å3": {"Y": 22.2, "Sc": 18.3, "Cu": 30.8}}, "structure": {"cell": {"a": 11.896, "b": 3.483, "c": 8.698, "beta": 116.96}, "sites": [["Y", "4i", 0.3479, 0, 0.1969], ["Sc", "2a", 0, 0, 0], ["Sc", "4i", 0.1162, 0, 0.4409], ["Cu", "4i", 0.3376, 0, 0.7672]], "relaxed_in": "r²SCAN", "starting_structure": "a calculated one from the Alexandria database"}, "ground_state": {"method": "r²SCAN", "program": "our DFT code", "energy_above_hull_meV_per_atom": 53, "magnetic_order": "antiferromagnetic", "kind_of_order_is_decided_in_this_method": false}, "notes_on_the_results": {"notes": ["The remaining notes are on the crystal's structure and ground state.", "The magnetic order is undecided, since the lowest states are too close to rank with confidence."]}, "run_times": {"this_property": ["Our DFT code, r²SCAN single point with Bader charges (14 atoms, 288 k-points, spin-polarised): 2.0 min on 16 vCPUs (AMD EPYC)."]}}